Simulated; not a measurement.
{"formula": "In2HfS3", "space_group": "P2_1/m", "property": "Bader charges", "method": {"name": "r²SCAN+rVV10, with Bader's analysis of the density", "program": "our DFT code", "known_error": "In our tests on over 100 crystals, our DFT code's and VASP's mean charges of an element differed by 0.01 e in the median, and by about 0.3 e at most, in perchlorates, where our DFT code's match a calculation with all the electrons."}, "notes": ["Sites are numbered by element in the order of the structure's list, and are given only where an element's atoms differ by 0.05 e or more.", "A Bader charge is not an oxidation state: in a salt it's usually smaller, and in an alloy it also counts how the atoms share the space.", "Our own script averages the atoms' charges, and gives any maximum of the density on a bond between two like atoms of a non-metal or metalloid to those atoms.", "Electrons between the atoms, as in an electride, count as an atom's unless the density has a maximum there.", "The values leave out spin–orbit coupling."], "caution": "The crystal's structure or ground state is in some doubt; see the notes after the results.", "values": {"mean_charges_e": {"In": 0.65, "Hf": 2.22, "S": -1.17}, "charges_of_unlike_sites_e": {"In1": 0.61, "In2": 0.69, "S1": -1.14, "S2": -1.15, "S3": -1.22}, "mean_basin_volumes_Å3": {"In": 26.8, "Hf": 12.2, "S": 26.5}}, "structure": {"cell": {"a": 8.917, "b": 3.674, "c": 9.018, "beta": 100.08}, "sites": [["In", "2e", 0.0002, 0.25, 0.1793], ["In", "2e", 0.7543, 0.25, 0.5494], ["Hf", "2e", 0.4094, 0.25, 0.8263], ["S", "2e", 0.1527, 0.25, 0.6647], ["S", "2e", 0.499, 0.25, 0.3277], ["S", "2e", 0.6729, 0.25, 0.0044]], "relaxed_in": "r²SCAN+rVV10", "starting_structure": "a calculated one, made by putting other elements into a structure from the Materials Project or the Crystallography Open Database and relaxing it with the learned potential PET-OMat"}, "ground_state": {"method": "r²SCAN+rVV10", "program": "our DFT code", "energy_above_hull_meV_per_atom": 32, "magnetic_order": "none"}, "notes_on_the_results": {"notes": ["The remaining notes are on the crystal's structure and ground state.", "The crystal's relaxation moved far from the starting structure.", "The ground state's bands, in r²SCAN+rVV10, touch or overlap only slightly, and that functional can close a real gap."]}, "run_times": {"this_property": ["Our DFT code, r²SCAN+rVV10 single point with Bader charges (12 atoms, 150 k-points): 11 s on 16 vCPUs (AMD EPYC)."]}}